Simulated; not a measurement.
{"formula": "RbTlHgCl6", "space_group": "P312", "property": "effective masses", "method": {"name": "r²SCAN+rVV10 without spin–orbit coupling or phonons, as the bare bands' conductivity masses, averaged over each edge's carriers at 300 K", "program": "The DFT code and BoltzTraP2 26.3.1", "known_error": "We have no test on bands as narrow as its holes', whose masses depend strongly on the functional, and whose real carriers often hop as small polarons, while in our tests the electrons' masses of 12 semiconductors were 8% off HSE06's."}, "notes": ["A carrier's mass is the harmonic mean over directions.", "The distance to the next band is the least at one k-point, among the states within 0.1 eV of the edge.", "Spin–orbit coupling on its heavy atoms can change the masses markedly.", "Coordinates of k are in the reciprocal axes of the conventional cell.", "The remaining notes are on the crystal's structure and ground state.", "The gap of a halide in r²SCAN+rVV10 is typically 25 to 35% too narrow, by our tests."], "values": {"electron_mass_mₑ": 0.97, "electron_masses_by_direction_mₑ": {"in the ab plane": 1.0, "along c": 0.92}, "electron_density_of_states_mass_mₑ": 0.88, "effective_density_of_conduction_states_at_300_K_per_cm3": 2.1e+19, "conduction_bottom_at": "Γ", "distance_to_the_next_conduction_band_eV": 1.13, "hole_mass_mₑ": 10, "hole_masses_by_direction_mₑ": {"in the ab plane": 8.0, "along c": 24}, "hole_density_of_states_mass_mₑ": 14, "effective_density_of_valence_states_at_300_K_per_cm3": 1.3e+21, "valence_top_at": "near k = (0.67, −0.33, 0.11)", "distance_to_the_next_valence_band_eV": 0.0}, "structure": {"cell": {"a": 6.834, "c": 7.016}, "sites": [["Rb", "1a", 0, 0, 0], ["Tl", "1d", "1/3", "2/3", 0.5], ["Hg", "1f", "2/3", "1/3", 0.5], ["Cl", "6l", 0.0076, 0.3773, 0.2826]], "relaxed_in": "r²SCAN+rVV10", "starting_structure": "a calculated one from the Alexandria database"}, "ground_state": {"method": "r²SCAN+rVV10", "program": "dft", "energy_above_hull_meV_per_atom": 31, "magnetic_order": "none"}, "run_times": {"this_property": ["r²SCAN+rVV10 single point with band energies, 3 runs (9 atoms, 4×4×4 k-mesh): from 9 s (bands at 1 k-point) to 18 s (bands at 15 k-points) on 4 vCPUs (Intel Xeon), summing to 43 s.", "r²SCAN+rVV10 single point with band energies, 3 runs (9 atoms, 4×4×4 k-mesh): from 9 s (bands at 161 k-points) to 27 s (bands at 320 k-points) on 16 vCPUs (Intel Xeon), summing to 57 s.", "BoltzTraP2, band interpolation and Boltzmann transport (9 atoms, 3 bands, 174 irreducible k-points): 3 s on 4 vCPUs (Intel Xeon).", "Together these used 18 vCPU-minutes."]}}